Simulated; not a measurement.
{"formula": "Tb4RhIn", "space_group": "F-43m", "property": "Bader charges", "method": {"name": "r²SCAN, with Bader's analysis of the density", "program": "our DFT code", "known_error": "In our tests on ten compounds of lanthanides with 4f in the core, our DFT code's charge on the lanthanide was 0.03 to 0.08 e higher than VASP's, and no other element's differed by more."}, "notes": ["Sites are numbered by element in the order of the structure's list, and are given only where an element's atoms differ by 0.05 e or more.", "A Bader charge is not an oxidation state: in a salt it's usually smaller, and in an alloy it also counts how the atoms share the space.", "Our own script averages the atoms' charges, and gives any maximum of the density on a bond between two like atoms of a non-metal or metalloid to those atoms.", "Electrons between the atoms, as in an electride, count as an atom's unless the density has a maximum there.", "The remaining notes are on the crystal's structure and ground state.", "Tb is calculated as trivalent, with its 4f electrons held in the core, so their moment and levels are left out. Its PAW file is pslibrary's, regenerated with an added f projector that was set by agreement with VASP."], "values": {"mean_charges_e": {"Tb": 0.97, "Rh": -2.37, "In": -1.47}, "charges_of_unlike_sites_e": {"Tb1": 1.2, "Tb2": 0.75, "Tb3": 1.04}, "mean_basin_volumes_Å3": {"Tb": 23.1, "Rh": 31.6, "In": 34.4}, "electrons_outside_the_atoms_per_formula_unit": null}, "structure": {"cell": {"a": 13.645}, "sites": [["Tb", "16e", 0.0992, 0.0992, 0.0992], ["Tb", "24f", 0.3114, 0, 0], ["Tb", "24g", 0.5606, 0.25, 0.25], ["Rh", "16e", 0.8922, 0.8922, 0.8922], ["In", "16e", 0.3324, 0.3324, 0.3324]], "relaxed_in": "r²SCAN", "starting_structure": "a calculated one from the Materials Project"}, "ground_state": {"method": "r²SCAN", "program": "our DFT code", "energy_above_hull_meV_per_atom": 0, "magnetic_order_without_4f_moments": "none"}, "notes_on_the_results": {"notes": ["The density has maxima away from the nuclei, whose electrons belong to no atom.", "Some maxima of the density away from the nuclei are so faint that a small change of the density could remove them, so we give no value for the electrons outside the atoms. Summed over a formula unit's atoms, the charges equal the number of those electrons, so the mean charges share that doubt.", "The remaining notes are on the crystal's structure and ground state.", "In r²SCAN the crystal came out without moments, but a metal with much Tb can have a lower state with weak 5d moments, as the element has. Its formation energy, and any height above the hull, would then be slightly too high."]}, "run_times": {"this_property": ["Our DFT code, r²SCAN single point with Bader charges (24 atoms, 5×5×5 k-mesh): 1.8 min on 4 vCPUs (AMD EPYC)."]}}